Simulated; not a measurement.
{"formula": "LaNb3O9", "space_group": "C2/m", "property": "band gap", "method": {"name": "HSE06, without phonons or spin–orbit coupling, but for the values that name the coupling", "program": "dft", "known_error": "In our tests on 25 oxides of early transition metals to which it gave 2 to 4 eV, HSE06 missed the measured gap, mostly an edge of absorption, by 0.4 eV on average, and was usually too wide."}, "notes": ["Whether the gap is direct is left open, since the calculated cell is nearly 3 copies of a smaller one, whose bands it folds together."], "caution": "The crystal's structure or ground state is in some doubt; see the notes after the results.", "structure": {"cell": {"a": 16.696, "b": 5.537, "c": 9.747, "beta": 125.32}, "sites": [["La", "4i", 0.1696, 0, 0.0002], ["Nb", "4i", 0.0885, 0, 0.2489], ["Nb", "4i", 0.2413, 0, 0.7294], ["Nb", "4i", 0.4287, 0, 0.2601], ["O", "2a", 0, 0, 0], ["O", "2d", 0, 0.5, 0.5], ["O", "4i", 0.166, 0, 0.4947], ["O", "4i", 0.324, 0, 0.0041], ["O", "8j", 0.0093, 0.2386, 0.7678], ["O", "8j", 0.1641, 0.2432, 0.2298], ["O", "8j", 0.1734, 0.2488, 0.7681]], "relaxed_in": "r²SCAN", "starting_structure": "a calculated one from the Materials Project"}, "values": {"band_gap_eV": 3.24, "gap_type": null, "least_direct_gap_eV": null, "band_gap_with_spin_orbit_eV": 3.24}, "measured": ["Measured on LaNb3O9 (perovskite): band gap 3.22 eV."], "ground_state": {"method": "r²SCAN", "program": "dft", "energy_above_hull_meV_per_atom": 26, "band_gap_eV": 2.32, "magnetic_order": "none"}, "notes_on_the_results": {"notes": ["Spin–orbit coupling doesn't change the gap in r²SCAN on this structure, and so is taken not to change HSE06's.", "The remaining notes are on the crystal's structure and ground state.", "The crystal lies 26 meV per atom above another structure of this formula, one from Alexandria in space group P2_1/m."]}, "run_times": {"this_property": ["HSE06 single point with band energies (26 atoms, 36 k-points, bands at 4 k-points): 3.0 min on 16 vCPUs (AMD EPYC).", "r²SCAN+SOC single point with band energies (26 atoms, 36 k-points, with a search for the band edges): 7.8 min on 16 vCPUs (AMD EPYC).", "Together these used 2.9 vCPU-hours.", "Of these, the runs added for a study of the band edges with spin–orbit coupling used 2.1 vCPU-hours."]}}